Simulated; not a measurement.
{"formula": "La4NiGa12", "space_group": "Im-3m", "property": "relaxed structure and formation energy", "method": {"name": "r²SCAN", "program": "dft", "known_error": "On alloys and other crystals with few anions or none in our tests, it missed measured formation enthalpies by 0.05 eV per atom and volumes by 1.5% on average. Its competing phases and elements may have used any of our builds. Put on one zero, their energies agreed within 0.13 meV per atom in nine of ten, but about one magnetic run in fifty ended in another state."}, "notes": ["A learned potential took the relaxation's first steps, and DFT finished it. No distortion of lower symmetry was looked for, except any that an order of spins or orbitals brings, so the crystal may be unstable against one.", "The hull is built from a list of measured and predicted phases of these elements, in the same method. Most of those were relaxed by a learned potential and then loosely by DFT, which in a few left the potential's cell as it was.", "In our tests the cohesive energies of 22 transition metals missed by 0.4 eV per atom on average, and a compound carries its elements' errors in proportion.", "The states at the Fermi level are averaged over about 0.1 eV.", "A label such as Ga1 counts that element's sites, in the structure's order.", "The formation energy is relative to double hcp La, ferromagnetic fcc Ni and α-Ga.", "Our list of phases has no other structure of this formula, so none was compared."], "structure": {"cell": {"a": 8.861}, "sites": [["La", "8c", 0.25, 0.25, 0.25], ["Ni", "2a", 0, 0, 0], ["Ga", "12d", 0.25, 0, 0.5], ["Ga", "12e", 0.2909, 0, 0]], "relaxed_in": "r²SCAN", "before_relaxation": {"source": "a guess, made by putting other elements into another crystal's structure, and relaxing or resizing it with learned potentials", "space_group": "Im-3m", "cell": {"a": 8.861}, "sites": [["La", "8c", 0.25, 0.25, 0.25], ["Ni", "2a", 0, 0, 0], ["Ga", "12d", 0.25, 0, 0.5], ["Ga", "12e", 0.2925, 0, 0]]}}, "values": {"formation_energy_eV_per_atom": -0.557, "energy_above_hull_meV_per_atom": 137, "cohesive_energy_eV_per_atom": 3.76, "band_gap_eV": 0.0, "states_at_fermi_level_per_eV_per_atom": 0.21, "unenhanced_sommerfeld_coefficient_mJ_per_K2_per_mol_of_atoms": 0.5, "density_g_per_cm3": 6.93, "volume_Å3_per_atom": 20.47, "magnetic_order": "none", "dimensions_of_bonding": 3, "is_polar": false, "nearest_neighbours_Å": {"Ni–Ga": 2.58, "Ga–Ga": 2.89, "La–Ga": 3.13}, "neighbours": {"La": "12 Ga (6 at 3.13 and 6 at 3.15 Å) [cuboctahedron]", "Ni": "6 Ga at 2.58 Å [octahedron]", "Ga1": "8 Ga (4 at 2.89 and 4 at 3.13 Å) and 4 La at 3.13 Å [cuboctahedron]", "Ga2": "1 Ni at 2.58 Å, 4 Ga at 2.89 Å and 4 La at 3.15 Å"}, "shortest_distances_of_other_pairs_Å": {"La–Ni": 3.84}, "lowest_mixture_of_other_formulas": [{"formula": "La2NiGa7", "space_group": "I4_1md", "share_of_atoms": 0.588, "formation_energy_eV_per_atom": -0.656, "structure_is_by_analogy": true}, {"formula": "La3Ga8", "space_group": "Immm", "share_of_atoms": 0.324, "formation_energy_eV_per_atom": -0.727, "structure_is_from": "Alexandria"}, {"formula": "LaGa2", "space_group": "P6/mmm", "share_of_atoms": 0.088, "formation_energy_eV_per_atom": -0.819, "structure_is_from": "the Materials Project"}], "energy_above_that_mixture_meV_per_atom": 137}, "notes_on_the_results": {"notes": ["The relaxed crystal is itself among the listed phases, one built by analogy with a form of Dy₄NiGa₁₂.", "No moments survive from a start with parallel spins."]}, "run_times": {"relaxation_and_ground_state": ["The learned potential PET-OMat, first guess at the structure, which DFT may not use (17 atoms): 10 s on 4 vCPUs (AMD EPYC).", "r²SCAN single point, 4 runs (17 atoms): from 5 s (5×5×5 k-mesh, light settings) to 10 s (7×7×7 k-mesh) on 4 vCPUs (AMD EPYC), summing to 31 s.", "r²SCAN relaxation (17 atoms, 5×5×5 k-mesh, 4 steps): 6 s on 16 vCPUs (AMD EPYC).", "r²SCAN single point with band energies (17 atoms, 5×5×5 k-mesh, bands at 47 k-points): 15 s on 16 vCPUs (Intel Xeon).", "Together these used 8.3 vCPU-minutes."]}}